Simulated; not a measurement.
{"formula": "SnO2", "space_group": "P4_2/mnm", "property": "the gap and the moments in a hybrid functional", "method": {"name": "a hybrid functional, starting from the crystal as relaxed in r²SCAN", "program": "dft", "settings": {"hybrid": "B3LYP"}, "run_in": "B3LYP", "as_run": ["The DFT code calculated the crystal as relaxed in r²SCAN, with no atom moved, in B3LYP, which has 20% exact exchange at every range, with parameters fitted to molecules."], "in_general": "Bands and any moments are made self-consistent in the hybrid from the ground state's magnetic order, with atoms held and without spin–orbit coupling. The less a crystal screens, the more exact exchange it needs. In our tests against 125 nonmagnetic solids' measured gaps, HSE06 was mostly nearer where PBE0 gave under 5 eV, which averaged 0.5 too wide. PBE0 was nearer above. Beyond 6.5 eV both fell short. The DFT code gives the levels and the moments, and our own scripts find the band edges among them."}, "notes": ["The DFT code calculated the crystal as relaxed in r²SCAN, with no atom moved, in B3LYP, which has 20% exact exchange at every range, with parameters fitted to molecules."], "structure": {"cell": {"a": 4.76, "c": 3.201}, "sites": [["Sn", "2a", 0, 0, 0], ["O", "4f", 0.3059, 0.3059, 0]], "relaxed_in": "r²SCAN", "starting_structure": "a measured one from the Crystallography Open Database"}, "values": {"band_gap_by_B3LYP_in_eV": 3.08}, "notes_on_the_results": {"notes": ["Band gap (B3LYP): 3.08 eV, direct, at Γ. r²SCAN's own gap is 1.77 eV, and direct."]}, "run_times": {"this_calculation": ["B3LYP single point (6 atoms, 175 k-points): 7 s on 16 vCPUs (Intel Xeon)."]}}